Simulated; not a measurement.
{"formula": "Sr7Zr(BO3)6", "space_group": "R-3", "property": "vacancy", "of": {"defect": "Zr vacancy", "charge": 0}, "method": {"name": "r²SCAN supercell, relaxed in a fixed cell", "program": "dft", "known_error": "In 25 pure metals the vacancy's energy was 0.3 eV from the measured one on average and up to 1.1 eV off, and five vacancies other than O's in compounds with a gap were 0.2 to 1.1 eV too low; no alloy or metallic compound was checked, and of magnetic compounds only two oxides, whose O vacancies were 0.3 and 0.9 eV too high."}, "notes": ["It is in a supercell of 128 atoms that repeats every 12.5 Å.", "In the compound the chemical potential of Zr is at most its element's, and wherever it is lower, the vacancy costs less by as much.", "Only the neutral defect was calculated, though in a crystal with a gap a charged one may cost less.", "The remaining notes are on the crystal's structure and ground state.", "The gap in r²SCAN is typically 20 to 30% too narrow, by our tests."], "caution": "Some of these results are doubtful; see the notes after them.", "values": {"formation_energy_with_its_atom_put_in_its_element_eV": 15.1, "the_same_with_no_atom_moved_eV": 16.94, "element_as": "ω-Zr (space group P6/mmm, lower in r²SCAN than its usual form)", "change_of_net_moment_muB": 4.0}, "structure": {"cell": {"a": 12.511, "c": 9.448}, "sites": [["Sr", "3a", 0, 0, 0], ["Sr", "18f", 0.0415, 0.4618, 0.3177], ["Zr", "3b", 0, 0, 0.5], ["B", "18f", 0.055, 0.1997, 0.2426], ["O", "18f", 0.0093, 0.7441, 0.7973], ["O", "18f", 0.0423, 0.1575, 0.3837], ["O", "18f", 0.0501, 0.8678, 0.1564]], "relaxed_in": "r²SCAN", "starting_structure": "a calculated one from the Materials Cloud three-dimensional crystals database, as copied in the data set Massive Atomic Diversity"}, "ground_state": {"method": "r²SCAN", "program": "dft", "energy_above_hull_meV_per_atom": 0, "magnetic_order": "none"}, "notes_on_the_results": {"notes": ["Relaxing moves the nearest atoms: 6 O by 0.41 Å outwards. The distances that shorten by 0.4 Å or more, to under 3.6 Å, are 6 O–Sr from 3.86 to 3.44 Å, 6 B–O from 3.52 to 3.07 Å, 6 O–O from 3.74 to 3.26 Å and 6 O–O from 4.03 to 3.56 Å.", "The crystal's gap in r²SCAN is 4.68 eV, and the vacancy leaves 4.0 empty states about 0.3 eV above the valence band. Its filled levels lie up to about 0.3 eV above the valence band.", "Many real oxides, nitrides and halides trap a hole on one or two anions beside a cation's vacancy, and a functional without exact exchange tends to spread it. So such a vacancy's empty levels may lie much deeper in the gap, and nothing here shows that it is a shallow acceptor.", "A learned potential (PET-OMat) gave DFT its first guess. It also pushed the atoms around this vacancy to look for other minima, and the lowest that it reached in that way led DFT to a higher form. From the undistorted crystal, DFT reached the same energy. Five further starting structures for DFT had a new bond or two between the vacancy's anions, or one anion moved into the empty site. Those gave no clearly lower form. Also relaxed: the same site from a pushed guess, 0.47 eV higher (its largest move is O's 0.95 Å, its shortest new contact is O–O at 1.48 Å and its highest filled level lies about 0.3 eV above the valence band); the same site from a starting structure with an anion in the empty site, 0.60 eV higher (its largest move is O's 2.49 Å, its shortest new contact is O–O at 1.46 Å and its highest filled level lies about 0.4 eV above the valence band); the same site from a starting structure with bonded anions, 0.97 eV higher (its largest move is O's 1.28 Å and its shortest new contact is O–O at 1.52 Å); the same site from a starting structure with bonded anions, 1.98 eV higher."]}, "run_times": {"this_property": ["The learned potential PET-OMat, relaxations of a supercell with a vacancy (127 atoms, 1 defect position): 2.8 min on 16 vCPUs (AMD EPYC).", "r²SCAN relaxation in a fixed cell, 15 runs (4 k-points): from 14 s (128 atoms, 5 steps) to 4.0 min (127 atoms, spin-polarised, 9 steps) on 16 vCPUs, summing to 26 min.", "r²SCAN single point, 31 runs: from 7 s (32 atoms, 4×4×4 k-mesh) to 3.1 min (127 atoms, 4 k-points, spin-polarised) on 16 vCPUs, summing to 37 min.", "r²SCAN single point (32 atoms, 16 k-points): 12 s on 4 vCPUs (Intel Xeon).", "Together these used 18 vCPU-hours.", "Its runs, timed or not, include those on the perfect crystal, but not any shared ones behind its element's energy."]}}